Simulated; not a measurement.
{"formula": "YSc2", "space_group": "R-3m", "property": "Bader charges", "method": {"name": "r²SCAN, with Bader's analysis of the density", "program": "our DFT code", "known_error": "In our tests on over 100 crystals, our DFT code's and VASP's mean charges of an element differed by 0.01 e in the median, and by about 0.3 e at most, in perchlorates, where our DFT code's match a calculation with all the electrons."}, "notes": ["A Bader charge is not an oxidation state: in a salt it's usually smaller, and in an alloy it also counts how the atoms share the space.", "Our own script averages the atoms' charges, and gives any maximum of the density on a bond between two like atoms of a non-metal or metalloid to those atoms.", "Electrons between the atoms, as in an electride, count as an atom's unless the density has a maximum there.", "The remaining notes are on the crystal's structure and ground state.", "r²SCAN can give a metal moments that are too large, or that the real one lacks, and can choose the wrong order."], "caution": "Some of these results are doubtful; see the notes after them.", "values": {"mean_charges_e": {"Y": null, "Sc": null}, "mean_basin_volumes_Å3": {"Y": 27.4, "Sc": 25.1}, "electrons_outside_the_atoms_per_formula_unit": null}, "structure": {"cell": {"a": 3.406, "c": 24.692}, "sites": [["Y", "3a", 0, 0, 0], ["Sc", "6c", 0, 0, 0.2197]], "relaxed_in": "r²SCAN", "starting_structure": "a calculated one, made by putting other elements into a structure from the Materials Project or the Crystallography Open Database and relaxing it with the learned potential PET-OMat"}, "ground_state": {"method": "r²SCAN", "program": "our DFT code", "energy_above_hull_meV_per_atom": 59, "magnetic_order": "antiferromagnetic"}, "notes_on_the_results": {"notes": ["The density has maxima away from the nuclei, whose 0.57 electrons per formula unit belong to no atom.", "Some are so faint that a small change of the density could remove them. Y has +0.26 e with them and about +0.06 without and Sc has +0.15 e with them and about −0.03 without, so these charges are not settled.", "The basins leave out 6% of the cell, where the density is under 0.001 electrons per bohr³ or belongs to no atom.", "The remaining notes are on the crystal's structure and ground state.", "Another structure of this formula, one from Alexandria in space group C2/m, lies 20 meV per atom below the crystal."]}, "run_times": {"this_property": ["Our DFT code, r²SCAN single point with Bader charges (3 atoms, 3,200 k-points, spin-polarised): 3.2 min on 4 vCPUs (Intel Xeon)."]}}